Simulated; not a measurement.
{"formula": "Ag2F", "space_group": "P-3m1", "property": "dilute substitutional solute", "of": {"solute": "Al"}, "method": {"name": "r²SCAN supercell, relaxed in a fixed cell and corrected for its strain", "program": "dft", "known_error": "In pure non-magnetic metals, plain r²SCAN missed 22 measured heats of solution by 0.13 eV on average and up to 0.5, 32 changes of volume by 0.6 Å³ and up to 3.8, with transition metals' the worst, and 18 bindings with a vacancy by 0.07 eV and up to 0.2, and all three heats at saturation were 0.3 to 0.7 eV too high; no compound was checked."}, "notes": ["One atom of Al took the place of one of Ag or F in a supercell of 48 atoms that repeats every 9.8 Å, and the atoms were relaxed in the fixed cell. Each of two unlike sites was calculated."], "caution": "Some of these results are doubtful; see the notes after them.", "values": {"replaces": "Ag", "heat_of_solution_from_its_element_eV": -3.03, "chemical_potential_of_the_replaced_atom_for_that_heat_from_its_element_eV": -0.2, "heat_of_solution_at_saturation_eV": 5.02, "change_of_volume_Å3_per_solute_atom": 8.4}, "structure": {"cell": {"a": 2.995, "c": 5.723}, "sites": [["Ag", "2d", "1/3", "2/3", 0.3068], ["F", "1a", 0, 0, 0]], "relaxed_in": "r²SCAN", "starting_structure": "a measured one from the Crystallography Open Database"}, "ground_state": {"method": "r²SCAN", "program": "dft", "energy_above_hull_meV_per_atom": 0, "magnetic_order": "none"}, "notes_on_the_results": {"notes": ["Its heat of solution on Ag is −3.03 eV, counted from fcc Al (space group Fm-3m), so dissolving it gives off heat. That is for the growth of the host that favours the solute most, with a chemical potential, counted from the element at 0 K, of −0.20 eV for Ag, in equilibrium with solid Ag₅F₄ from our own calculations. The heat would be −0.37 eV on F, in the growth that favours each. So those differences needn't be site preferences. The Al prefers the site of Ag to that of F by 3.05 eV where the host is grown poorest in Ag, and the site of Ag to that of F by 2.46 eV where it is poorest in F. At saturation the heat on Ag is 5.02 eV, with chemical potentials, counted from the elements at 0 K, of −7.85 eV for Al and 0.00 eV for Ag, in equilibrium with elemental Ag and solid AlF₃ from the Materials Project. The higher the heat at saturation, the less dissolves.", "With the Al on Ag, relaxing moves the nearest atoms: 3 F by 0.55 Å inwards; 3 Ag by 0.18 Å inwards. The Al ends 0.27 Å off the site, and as nearest neighbours has 3 F at 1.75 Å and 3 Ag at 2.85 Å. By the cell's stress and the host's bulk modulus, each atom of Al would swell the crystal by 8.4 Å³, or 57% of a mean atom's volume. For the fixed cell's strain, 0.02 eV has been taken off its energy there. This state has no moments, and no run started with one on the solute.", "On F the Al would change the volume by +21.7 Å³, ends 1.02 Å off the site, and has 2 F at 1.77 Å.", "No site between the atoms was calculated. Each cell was relaxed again after the Al had been pushed 0.3 Å off its place, so that no symmetry could hold it. That lowered the cell's energy by 1.48 eV for the lone Al on F, and the results above are for that form. A lower form may still have been missed. Zero-point motion and the entropy of vibrations are left out."]}, "run_times": {"this_property": ["Choice of a supercell: 3 s on 16 vCPUs (AMD EPYC).", "r²SCAN single point, 3 runs (3 atoms, 3,456 k-points): 20 to 23 s each on 4 vCPUs (AMD EPYC), summing to 65 s.", "r²SCAN single point, 6 runs (48 atoms): from 33 s (3×3×3 k-mesh, spin-polarised) to 4.5 min (6×6×6 k-mesh) on 16 vCPUs (AMD EPYC), summing to 12 min.", "r²SCAN relaxation in a fixed cell, 7 runs (48 atoms, 3×3×3 k-mesh): from 22 s (4 steps) to 87 s (7 steps) on 16 vCPUs (AMD EPYC), summing to 6.4 min.", "Together these used 4.9 vCPU-hours.", "Its runs, timed or not, include those on the perfect crystal, but not any shared ones behind its elements' energies and its competing phases."]}}